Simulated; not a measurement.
{"formula": "C6H4N3Cl", "space_group": "P-1", "property": "spin–orbit splittings at the band edges", "method": {"name": "r²SCAN with spin–orbit coupling", "program": "dft", "known_error": "In our tests on 11 semiconductors with no atom heavier than tellurium, r²SCAN's split-off energies were typically 5% under the measured ones (in Carrier and Wei, arXiv:cond-mat/0403409), while its gaps are usually too narrow, and its spin splittings have had only one test against measurement (Sakano et al., arXiv:1205.3005)."}, "notes": ["The bands, and so the gap, were made self-consistent with spin–orbit coupling, with no atom moved.", "The crystal has an inversion, which with time reversal keeps every level twofold, so no band's spins are split.", "Coordinates of k are in the reciprocal axes of the conventional cell.", "The remaining notes are on the crystal's structure and ground state.", "In a crystal of molecules, the gap in r²SCAN+rVV10 was typically 35 to 45% narrower than by G₀W₀ in our tests."], "values": {"r²SCAN_gap_without_the_coupling_eV": 2.99, "r²SCAN_gap_with_the_coupling_eV": 2.99, "valence_top_at": "near k = (0.42, 0.5, 0.38)", "conduction_bottom_at": "near k = (0.54, 0.42, 0.29)", "valence_spin_splitting_meV": 0, "valence_spin_splitting_coefficient_α_eV_Å": 0, "conduction_spin_splitting_meV": 0, "conduction_spin_splitting_coefficient_α_eV_Å": 0}, "structure": {"cell": {"a": 6.315, "b": 6.939, "c": 7.907, "alpha": 63.94, "beta": 71.03, "gamma": 70.49}, "sites": [["C", "2i", 0.0924, 0.2063, 0.2582], ["C", "2i", 0.0934, 0.7073, 0.2718], ["C", "2i", 0.1149, 0.2597, 0.7712], ["C", "2i", 0.1718, 0.7249, 0.9813], ["C", "2i", 0.2012, 0.2138, 0.0763], ["C", "2i", 0.2666, 0.7285, 0.7934], ["H", "2i", 0.1218, 0.6943, 0.4046], ["H", "2i", 0.1933, 0.1754, 0.3589], ["H", "2i", 0.3842, 0.2001, 0.0176], ["H", "2i", 0.452, 0.6976, 0.745], ["N", "2i", 0.0663, 0.2471, 0.9569], ["N", "2i", 0.1396, 0.7638, 0.6754], ["N", "2i", 0.2686, 0.6981, 0.119], ["Cl", "2i", 0.3881, 0.2349, 0.6408]], "relaxed_in": "r²SCAN+rVV10", "starting_structure": "a measured one from the Crystallography Open Database"}, "ground_state": {"method": "r²SCAN+rVV10", "program": "dft", "energy_above_hull_meV_per_atom": 349, "magnetic_order": "none"}, "notes_on_the_results": {"notes": ["Without the coupling, neither edge is a threefold level that lies clear of the other bands, so no split-off energy is given.", "The remaining notes are on the crystal's structure and ground state.", "Another structure of this formula, in space group P2_1/c, made of separate C₆H₄N₃Cl molecules whose atoms are bonded differently, lies 42 meV per atom below the crystal."]}, "run_times": {"this_property": ["r²SCAN single point (28 atoms, 36 k-points): 11 s on 4 vCPUs (AMD EPYC).", "r²SCAN single point (28 atoms, 144 k-points): 11 s on 16 vCPUs (AMD EPYC).", "r²SCAN single point with band energies, 3 runs (28 atoms, 36 k-points): from 7 s (bands at 156 k-points) to 8 s (bands at 15 k-points) on 16 vCPUs (AMD EPYC), summing to 23 s.", "r²SCAN+SOC single point with band energies (28 atoms, 36 k-points, with a search for the band edges over many further k-points): 14 s on 16 vCPUs (AMD EPYC).", "Together these used 14 vCPU-minutes."]}}